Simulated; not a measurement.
{"formula": "Lu2Cu2In", "space_group": "P4/mbm", "property": "phonon-limited electrical resistivity", "method": {"name": "Harmonic phonons and their coupling to the electrons by linear response in r²SCAN, without spin–orbit coupling, and then the Boltzmann equation, whose result our own script scales to the converged plasma energy", "program": "dft", "known_error": "In our tests it gave 0.35 to 1.6 times the measured resistivities of 37 compounds, and typically 0.85 times."}, "notes": ["The mesh of phonons stands for a supercell 13 Å wide. The electrons' smearing of 0.4 eV, with which the phonons were calculated, can hide a weak charge-density wave. For the sums over the Fermi surface, the phonons and their coupling were interpolated onto a much denser mesh.", "The resistivity that is given without an axis is the inverse of the conductivity's mean over directions, the mean free path is a mean too, and the plasma energy a root mean square.", "Spin fluctuations are left out, and if they are strong here they would add to the resistivity.", "In our tests on 20 superconductors, λ in r²SCAN was typically 1.5 times the value inferred from experiment."], "caution": "Some of these results are doubtful; see the notes after them.", "structure": {"cell": {"a": 7.349, "c": 3.644}, "sites": [["Lu", "4g", 0.1704, 0.6704, 0], ["Cu", "4h", 0.3783, 0.8783, 0.5], ["In", "2b", 0, 0, 0.5]], "relaxed_in": "r²SCAN", "starting_structure": "a calculated one from the Materials Project"}, "values": {"resistivity_300K_microohm_cm": 29, "resistivity_by_axis_300K_microohm_cm": {"a": 40, "c": 19}, "resistivity_rise_300K_percent_per_K": 0.35, "resistivity_77K_microohm_cm": 5.9, "resistivity_of_8nm_wire_along_best_of_three_axes_300K_microohm_cm": 23, "current_weighted_mean_free_path_300K_nm": 4.8, "drude_lifetime_300K_fs": 8.4, "electronic_thermal_conductivity_by_wiedemann_franz_300K_W_per_m_K": 25, "plasma_energy_eV": 4.5, "plasma_energy_by_axis_eV": {"a": 3.6, "c": 5.8}, "root_mean_square_fermi_speed_1e6_m_per_s": 0.47, "states_of_both_spins_at_fermi_level_per_eV_per_atom": 0.69, "electron_phonon_coupling_lambda": 0.45, "transport_electron_phonon_coupling": 0.5, "phonon_energy_below_which_half_of_the_transport_coupling_lies_meV": 11, "phonon_energy_below_which_half_of_the_resistivity_at_77K_lies_meV": 9.9}, "ground_state": {"method": "r²SCAN", "program": "dft", "energy_above_hull_meV_per_atom": 0, "magnetic_order": "none"}, "notes_on_the_results": {"notes": ["In μΩ cm, the resistivity is 1207 times the transport coupling, λ_tr, over the square of the plasma energy in eV, times 0.98 for how fully 300 K excites the phonons, and times 0.99 for the rest: the current favours the states that scatter least, and the bands change within kT of the Fermi level. The rise with temperature and the value at 77 K are by Ziman's formula, which at 77 K lay 10 to 80% above the full Boltzmann equation in our tests.", "The wire is a square one along c, the best of three directions at right angles, whose walls scatter every electron diffusely. Wires in other directions may differ: in our two tests on cubic metals, they gave up to 7% more in NiAl, and about twice as much in ReO₃.", "The mean free path isn't scaled to the converged plasma energy, and its convergence with the mesh for the Fermi surface wasn't checked. With an eighth of the points on the mesh for the Fermi surface, the resistivity comes out 2% lower, and changes by up to 2% along single directions, and the wire's differs by 2%. The full mesh's density of states is within 3% of the converged one. The phonons' own mesh wasn't refined. At q = (0.5, 0, 0) and q = (0.5, 0, 0.5) in the reciprocal axes of the cell that is given, where a distortion would double the primitive cell, the phonons are merely interpolated, so an instability there could be missed."]}, "run_times": {"this_property": ["r²SCAN single point, 2 runs (10 atoms): 6 s (63 k-points) and 19 s (448 k-points) on 4 vCPUs.", "r²SCAN relaxation (10 atoms, 180 k-points, 5 steps): 31 s on 4 vCPUs (Intel Xeon 6975P-C).", "r²SCAN DFPT electron–phonon coupling with its ground state, Boltzmann resistivity and Eliashberg equations (10 atoms, 216 k-points, 8-point q-mesh, 4,096-point fine k- and q-mesh): 1.8 h on 60 vCPUs (Intel Xeon).", "Together these used 107 vCPU-hours."]}}